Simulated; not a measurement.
{"material": "amorphous Al₇₀Si₂₅Zr₅ oxide", "nominal_atomic_percent": {"Al": 26.42, "O": 62.26, "Si": 9.43, "Zr": 1.89}, "how_its_cells_were_made": "The learned potential PET-MAD-S 1.6 cooled 6 melts of about 98 atoms (starting temperature 3700 to 4100 K) at 81 to 90 K/ps, with its pressure corrected to DFT's, to 45% of their starting temperature, and then to 300 K in a few ps. VASP, in r²SCAN+rVV10 without spin, then relaxed each glass's atoms and volume at 0 K. Springs kept the hot anions from pairing. So fast a quench leaves more disorder than a real glass has, and the composition may really crystallise or unmix.", "cell": "Number 6 of 6. One cell's values scatter about the glass's.", "atoms_in_the_cell": {"Al": 26, "O": 61, "Si": 10, "Zr": 1}, "structure": {"method": "A learned potential's quench, last relaxed in r²SCAN+rVV10 by our DFT code.", "cubic_cell_side_angstrom": 10.572, "positions_angstrom": {"Al": [[0.78, 7.16, 9.51], [9.0, 9.28, 2.77], [10.18, 9.67, 9.86], [4.89, 9.92, 0.39], [4.27, 2.67, 3.64], [2.39, 6.0, 1.85], [1.79, 4.38, 7.96], [3.18, 5.7, 9.94], [8.4, 2.03, 8.05], [5.84, 7.16, 9.59], [1.24, 9.17, 7.04], [9.15, 1.37, 1.41], [4.56, 7.2, 4.45], [6.24, 7.76, 1.89], [8.5, 3.97, 1.57], [3.36, 6.7, 7.32], [6.09, 1.67, 1.99], [8.47, 7.43, 8.39], [7.43, 10.08, 10.05], [5.51, 4.72, 1.14], [0.99, 3.42, 0.6], [6.04, 0.79, 7.47], [3.42, 0.53, 8.47], [4.92, 10.09, 3.33], [4.43, 8.96, 6.36], [10.08, 1.28, 4.29]], "O": [[6.11, 0.56, 0.61], [2.8, 8.4, 6.91], [7.03, 4.61, 5.43], [1.22, 4.58, 2.04], [0.22, 8.63, 5.76], [6.45, 10.4, 6.0], [1.74, 6.28, 0.16], [8.78, 3.66, 8.49], [1.91, 0.34, 7.57], [8.46, 9.39, 4.54], [4.31, 1.06, 2.89], [0.23, 2.7, 3.7], [4.35, 9.03, 4.58], [8.92, 0.15, 0.24], [6.59, 0.26, 3.42], [0.54, 8.68, 8.55], [0.6, 4.12, 9.52], [2.82, 5.15, 6.42], [7.75, 8.58, 1.84], [7.05, 4.92, 2.13], [4.92, 9.02, 1.91], [6.96, 2.32, 6.98], [3.37, 6.01, 3.94], [8.43, 8.06, 6.8], [1.36, 2.92, 7.14], [3.25, 4.11, 9.03], [7.31, 0.7, 8.7], [8.62, 8.85, 9.41], [7.07, 6.54, 8.65], [7.72, 2.34, 1.8], [8.91, 4.99, 0.24], [9.59, 0.41, 2.8], [2.32, 7.67, 2.26], [10.54, 8.55, 2.89], [5.91, 8.96, 9.9], [5.62, 3.89, 10.09], [10.0, 2.83, 1.07], [4.78, 7.18, 6.22], [4.23, 6.75, 8.95], [0.94, 5.15, 4.56], [5.27, 2.66, 5.09], [3.76, 5.23, 1.03], [9.85, 6.27, 8.84], [2.21, 2.18, 0.73], [6.04, 7.01, 3.52], [8.47, 1.4, 5.01], [9.91, 1.22, 7.75], [1.88, 6.18, 8.33], [9.01, 6.94, 4.52], [5.83, 6.58, 0.68], [9.32, 4.67, 3.07], [4.59, 1.9, 8.42], [1.85, 10.18, 1.76], [2.88, 3.48, 4.21], [3.38, 0.02, 10.21], [5.28, 4.17, 7.39], [4.64, 10.18, 7.61], [0.42, 8.41, 0.37], [0.78, 0.42, 10.04], [0.63, 0.81, 5.52], [5.19, 3.23, 2.22]], "Si": [[9.56, 4.71, 9.4], [1.98, 0.61, 0.49], [0.28, 4.24, 3.39], [6.13, 3.49, 6.16], [1.15, 8.67, 1.84], [2.54, 4.9, 4.84], [7.48, 0.17, 4.82], [9.28, 8.2, 5.49], [4.79, 3.51, 8.79], [0.74, 1.45, 6.99]], "Zr": [[7.66, 5.67, 3.93]]}}, "density": {"method": "The volume that VASP's r²SCAN+rVV10 gave after the learned potential's quench.", "known_error": "It was 4% from the measured density (root mean square) in 45 oxide glasses and dense films.", "g_per_cm3": 2.88}, "thermal_conductivity": {"method": "Calculated by the harmonic theory of Allen and Feldman, in r²SCAN+rVV10 without spin, by our plane-wave PAW DFT code. That relaxed the cell's atoms again at its volume, to 0.003 eV/Å, and found its force constants by perturbation theory, at 500 eV and Γ. They were interpolated to 4×4×4 wavevectors, with the long-ranged forces of the Born charges. A mode's diffusivity sums its couplings to the others by the heat flux, and we gave that sum's delta function a Gaussian's standard deviation of 1.6 meV, which is four spacings of the lower half of the modes. The modes have Bose–Einstein statistics, and the structure is frozen at every temperature. Anharmonicity, the long free paths of sound waves, any electrons' heat and a film's interfaces are left out.", "known_error": "It usually reads low, and it failed its check on films. For about 55 bulk oxide glasses at room temperature, it gave a median 0.8 of the measured value, and 0.65 to 1.1 for eight in ten. About a quarter of those were measured as diffusivities, which we multiplied by our own heat capacities. For 19 oxide and nitride films the median was 0.8 too, but that range was 0.5 to 1.6, and it predicted the changes between one laboratory's films no better than assuming none. In–Zn and In–Ga–Zn oxides read 0.45 to 0.75, and no oxide of Hf or Zr could be checked. Other temperatures are nearly unchecked, and the cold values can be much lower still, as Si₃N₄'s was at 100 K.", "at_300_k_w_per_m_k": 1.18, "along_x_y_and_z_at_300_k_w_per_m_k": [1.15, 1.19, 1.18], "by_temperature_w_per_m_k": {"100 K": 0.494, "150 K": 0.747, "200 K": 0.935, "250 K": 1.07, "300 K": 1.18, "400 K": 1.31, "500 K": 1.39, "600 K": 1.44}}, "dielectric_response": {"method": "Perturbation theory in r²SCAN+rVV10 by our DFT code, on a shifted 2×2×2 mesh, with the ions' part from the harmonic modes at Γ. One soft mode can dominate that part in a cell.", "known_error": "These weren't themselves checked against measurements. In 356 oxide cells both constants were a median 2% above those of a method in VASP, whose static constant erred by about 25% against measured oxides. That one was 1.6 to 1.8 times too high for five of nine films with much La or Zr, and only 0.4 to 0.6 of the four highest measured constants, those of Nb₂O₅, SrTa₂O₆, LaLuO₃ and a bismuth borate.", "electronic_dielectric_constant": 2.62, "static_dielectric_constant": 6.72, "mean_born_charges_e": {"Al": 2.73, "O": -1.76, "Si": 3.19, "Zr": 4.31}}, "run_times": ["r²SCAN+rVV10 relaxation, perturbation theory with a field and Allen–Feldman sums in our DFT code (98 atoms): 386 s on 16 vCPUs (AMD EPYC)."]}